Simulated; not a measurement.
{"formula": "Tl3SbS4", "space_group": "P-1", "property": "electronic permittivity and Born charges", "method": {"name": "HSE06 perturbation theory, with the ions held, on the structure from r²SCAN+rVV10", "program": "dft", "known_error": "In our tests of HSE06 on 19 crystals without moments, the electronic permittivity was typically 2% from the measured one, and at worst 35% too low."}, "notes": ["The indices and the reflectance, at normal incidence, hold well below the gap and above the vibrations, and the polarisability is by Clausius and Mossotti's relation. A single permittivity is a mean over directions, and the single index and the reflectance follow from the mean electronic permittivity. The principal indices are listed lowest first, and the birefringence is their spread.", "Tensors have x along a and y in the plane of a and b, and a Born tensor is that of the atom at its site's listed position, with a row for each direction of the field. An element's sites are numbered in the structure's order.", "The structure's stability wasn't tested in HSE06.", "The values leave out spin–orbit coupling.", "The remaining notes are on the crystal's structure and ground state.", "A measured crystal that otherwise matches it is reported with a distortion to a lower symmetry, which the calculated one lacks.", "The gap in r²SCAN+rVV10 is typically 20 to 30% too narrow, by our tests."], "caution": "Some of these results are doubtful; see the notes after them.", "structure": {"cell": {"a": 6.261, "b": 6.353, "c": 11.623, "alpha": 94.55, "beta": 98.6, "gamma": 103.88}, "sites": [["Tl", "2i", 0.0409, 0.0566, 0.2875], ["Tl", "2i", 0.2281, 0.7766, 0.006], ["Tl", "2i", 0.291, 0.7611, 0.4867], ["Sb", "2i", 0.442, 0.4784, 0.7567], ["S", "2i", 0.1866, 0.5456, 0.2289], ["S", "2i", 0.2444, 0.3135, 0.5683], ["S", "2i", 0.2816, 0.2978, 0.9037], ["S", "2i", 0.4433, 0.8485, 0.7732]], "relaxed_in": "r²SCAN+rVV10", "starting_structure": "a measured one from the Crystallography Open Database"}, "values": {"electronic_permittivity": 7.11, "refractive_index": 2.67, "principal_refractive_indices": [2.626, 2.679, 2.695], "birefringence": 0.069, "reflectance_below_the_gap": 0.207, "electronic_polarisability_Å3_per_formula_unit": 35.3, "electronic_permittivity_tensor": [[7.11, -0.02, 0.18], [-0.02, 7.18, 0], [0.18, 0, 7.05]], "born_charges_e": [{"site": "Tl1", "mean": 2.15, "tensor": [[2.43, 0.46, 0.19], [0.31, 2.66, 0.04], [0.21, 0.05, 1.36]]}, {"site": "Tl2", "mean": 2.13, "tensor": [[1.82, 0.05, 0], [0.09, 1.84, -0.11], [-0.17, -0.17, 2.73]]}, {"site": "Tl3", "mean": 2.04, "tensor": [[1.93, -0.24, -0.1], [-0.19, 1.89, 0.01], [0.09, -0.02, 2.3]]}, {"site": "Sb", "mean": 3.04, "tensor": [[2.91, -0.04, -0.05], [0.08, 3.12, -0.26], [0.07, 0.07, 3.1]]}, {"site": "S1", "mean": -2.34, "tensor": [[-2.27, -0.17, 0.1], [-0.02, -2.24, 0.21], [-0.01, 0.22, -2.52]]}, {"site": "S2", "mean": -2.44, "tensor": [[-2.39, -0.16, -0.25], [-0.18, -2.63, 0.09], [-0.31, 0.14, -2.31]]}, {"site": "S3", "mean": -2.26, "tensor": [[-2.2, -0.16, -0.03], [-0.16, -2.3, -0.04], [-0.1, -0.2, -2.27]]}, {"site": "S4", "mean": -2.32, "tensor": [[-2.23, 0.26, 0.15], [0.07, -2.35, 0.06], [0.21, -0.08, -2.39]]}]}, "ground_state": {"method": "r²SCAN+rVV10", "program": "dft", "energy_above_hull_meV_per_atom": 0, "magnetic_order": "none"}, "notes_on_the_results": {"notes": ["Those differ slightly, which adds to the error of any difference between the runs, and can by itself fail a check.", "The field's first k-mesh was too coarse, so HSE06's response is from a finer one.", "The remaining notes are on the crystal's structure and ground state.", "The crystal's relaxation began in space group P1 with 16 atoms in the primitive cell, and ended within 0.03 Å of the higher symmetry of space group P-1."]}, "run_times": {"this_property": ["HSE06 single point (16 atoms, 12 k-points): 23 s on 16 vCPUs (AMD EPYC).", "HSE06 DFPT permittivity and Born charges with their ground state (16 atoms, 12 k-points): 12 min on 32 vCPUs (AMD EPYC).", "r²SCAN DFPT permittivity and Born charges with their ground state (16 atoms, 12 k-points): 59 s on 16 vCPUs (AMD EPYC).", "r²SCAN DFPT permittivity and Born charges with their ground state (16 atoms, 40 k-points, further k-points of its own for the field's response): 90 s on 16 vCPUs (AMD EPYC).", "HSE06 DFPT permittivity and Born charges with their ground state (16 atoms, 50 k-points, further k-points of its own for the field's response): 4.9 min on 32 vCPUs (AMD EPYC).", "Together these used 9.5 vCPU-hours."]}}